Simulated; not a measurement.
{"formula": "YMnCrO5", "space_group": "P2_1/c", "property": "magnetic ground state among collinear orders", "method": {"name": "r²SCAN+U (U = 1.7 eV on Mn and 1 eV on Cr)", "program": "dft", "known_error": "On oxides and halides with a U in our tests, it told rightly whether a magnet has a net moment or is an antiferromagnet in 158 of 184, missed measured ordered moments by 0.3 μB on average, and gave an order to 10 of 11 that really have none. Its competing phases and elements may have used any of our builds. Put on one zero, their energies agreed within 0.13 meV per atom in nine of ten, but about one magnetic run in fifty ended in another state."}, "notes": ["The moments are spins alone, and a site's is that within a sphere whose radius is about 0.4 of its atom's shortest bond.", "A label such as O5 counts that element's sites, in the structure's order.", "In our tests on oxides, the gap in r²SCAN with a U missed measured ones by 0.5 eV on average, and was about as often too wide as too narrow.", "With a U, an order of the d orbitals can distort a crystal far more than it really does."], "caution": "Some of these results are doubtful; see the notes after them.", "structure": {"cell": {"a": 5.737, "b": 7.218, "c": 8.495, "beta": 90.14}, "sites": [["Y", "4e", 0.0026, 0.1356, 0.1728], ["Mn", "4e", 0.4967, 0.0913, 0.8497], ["Cr", "4e", 0.2535, 0.5054, 0.9967], ["O", "4e", 0.007, 0.1659, 0.4456], ["O", "4e", 0.241, 0.1093, 0.7081], ["O", "4e", 0.244, 0.6103, 0.7933], ["O", "4e", 0.2753, 0.5012, 0.5008], ["O", "4e", 0.4922, 0.6449, 0.0789]], "relaxed_in": "r²SCAN+U (U = 1.7 eV on Mn and 1 eV on Cr)", "starting_structure": "a calculated one from the Materials Project"}, "values": {"magnetic_order": "ferromagnetic", "kind_of_order_is_decided_in_this_method": true, "net_moment_μB_per_formula_unit": 6.0, "magnetisation_T": 0.8, "site_moments_μB": {"Mn": 3.24, "Cr": 1.87, "O5": -0.08, "O3": -0.04}, "list_of_orders": [{"order": "parallel spins", "energy_meV_per_magnetic_atom": 0}, {"order": "spins opposed in none of the Cr–Cr pairs at 2.83 Å, all at 2.91 Å, none of the Cr–Mn pairs at 3.33 Å and none at 3.50 Å", "energy_meV_per_magnetic_atom": 8.3}, {"order": "spins opposed in all of the Cr–Cr pairs at 2.83 Å, none at 2.91 Å, none of the Cr–Mn pairs at 3.33 Å and none at 3.50 Å", "energy_meV_per_magnetic_atom": 27}, {"order": "Cr opposed to Mn (spins opposed in none of the Cr–Cr pairs at 2.83 Å, none at 2.91 Å, all of the Cr–Mn pairs at 3.33 Å and all at 3.50 Å)", "energy_meV_per_magnetic_atom": 56}]}, "ground_state": {"method": "r²SCAN+U", "program": "dft", "energy_above_hull_meV_per_atom": 32}, "notes_on_the_results": {"notes": ["By their coarse meshes of k-points, the list's energies can be several meV off.", "The crystal's relaxation began in space group Pbam with 32 atoms in the primitive cell, and didn't keep that symmetry.", "This is the lowest state found from 21 collinear starts. The list's distances and energies, per Mn or Cr atom, are from rougher runs with fewer k-points, on the structure relaxed from parallel spins. The list leaves out further states, from +29 up.", "The electrons with a U may settle in several states, and this is the lowest that a search found in this cell. The orbitals with a U have less symmetry than the starting structure, and the atoms were free to follow."]}}